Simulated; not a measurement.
{"formula": "Al2Np2O5", "space_group": "P4/mmm", "property": "relaxed structure and formation energy", "method": {"name": "r²SCAN", "program": "dft", "known_error": "On compounds of Pa to Cm in our tests, with or without rVV10, it missed over 50 measured formation enthalpies by 0.07 to 0.08 eV per atom and 147 volumes by 2.2% on average."}, "notes": ["A learned potential took the relaxation's first steps, and DFT finished it. No distortion of lower symmetry was looked for, except any that an order of spins or orbitals brings, so the crystal may be unstable against one.", "The values with spin–orbit coupling rest on a further run, with no atom moved and the spins started along c. All the others leave it out. With Pa to Cm we haven't tested the coupling's effect on the formation energy against measurement, and it can differ much between functionals and between programs.", "The hull is built from a list of measured and predicted phases of these elements, in the same method. Most of those were relaxed by a learned potential and then loosely by DFT, which in a few left the potential's cell as it was.", "In our tests the cohesive energies of Th to Cm missed by up to 1 eV per atom.", "A label such as Np1 counts that element's sites, in the structure's order.", "The formation energy is relative to fcc Al, α-Np and O₂ molecules.", "Our list of phases has no other structure of this formula, so none was compared.", "A partly filled 5f shell has several states in r²SCAN, and a calculation can end in one that is up to 0.1 eV per atom above the lowest, with another gap and another ranking of the magnetic orders.", "The moments on neptunium are the spins alone, without the orbital moment, which opposes the spin and is usually as large or larger. The real moments on neptunium, and their order, may be quite different, or they may vanish.", "Neptunium has no stable isotope, so this crystal is radioactive.", "Its gap is called direct or indirect in the zone of the magnetic cell, which is twice as large as the crystal's primitive cell and folds its bands. r²SCAN puts the filled 5f levels of neptunium too high and the empty ones too low, so the real gap may be much wider than r²SCAN's, as it was by 1.5 to 2 eV in our tests of three dioxides.", "With spin–orbit coupling a gap in r²SCAN is usually too narrow, so it needn't be nearer the real one than the gap without.", "r²SCAN can choose the wrong magnetic order, or give one to a crystal that really has none."], "structure": {"cell": {"a": 3.746, "c": 7.359}, "sites": [["Al", "2g", 0, 0, 0.2565], ["Np", "1c", 0.5, 0.5, 0], ["Np", "1d", 0.5, 0.5, 0.5], ["O", "1a", 0, 0, 0], ["O", "4i", 0, 0.5, 0.2529]], "relaxed_in": "r²SCAN", "before_relaxation": {"source": "a calculated one from the Open Quantum Materials Database", "space_group": "P4/mmm", "cell": {"a": 3.765, "c": 7.37}, "sites": [["Al", "2g", 0, 0, 0.2583], ["Np", "1c", 0.5, 0.5, 0], ["Np", "1d", 0.5, 0.5, 0.5], ["O", "1a", 0, 0, 0], ["O", "4i", 0, 0.5, 0.2533]]}}, "values": {"formation_energy_eV_per_atom": -3.105, "energy_above_hull_meV_per_atom": 109, "cohesive_energy_eV_per_atom": 6.45, "band_gap_eV": 1.22, "gap_is_direct": false, "least_direct_gap_eV": 1.32, "density_g_per_cm3": 9.78, "volume_Å3_per_atom": 11.47, "magnetic_order": "antiferromagnetic", "kind_of_order_is_decided_in_this_method": true, "net_moment_μB_per_formula_unit": 0.0, "formation_energy_with_spin_orbit_eV_per_atom": -3.046, "band_gap_with_spin_orbit_eV": 1.09, "dimensions_of_bonding": 3, "is_polar": false, "nearest_neighbours_Å": {"Al–O": 1.87, "Np–O": 2.61}, "neighbours": {"Al": "5 O (4 at 1.87 and 1 at 1.89 Å) and 8 Np (4 at 3.20 and 4 at 3.25 Å)", "Np1": "12 O (8 at 2.64 and 4 at 2.65 Å) [NpO₁₂ cuboctahedron]", "Np2": "8 O at 2.61 Å and 8 Al at 3.20 Å [distorted NpO₈ cube]", "O1": "2 Al at 1.89 Å (180° apart) and 4 Np at 2.65 Å", "O2": "2 Al at 1.87 Å (178° apart) and 4 Np (2 at 2.61 and 2 at 2.64 Å)"}, "shortest_distances_of_other_pairs_Å": {"Al–Al": 3.58, "Np–Np": 3.68}, "lowest_mixture_of_other_formulas": [{"formula": "AlNpO3", "space_group": "Imma", "share_of_atoms": 0.864, "formation_energy_eV_per_atom": -3.439, "structure_is_from": "OQMD"}, {"formula": "NpAl2", "space_group": "Fd-3m", "share_of_atoms": 0.074, "formation_energy_eV_per_atom": -0.439, "structure_is_from": "the Materials Project"}, {"formula": "Np2O3", "space_group": "Ia-3", "share_of_atoms": 0.062, "formation_energy_eV_per_atom": -3.405, "structure_is_by_analogy": true}], "energy_above_that_mixture_meV_per_atom": 109}, "notes_on_the_results": {"notes": ["Through its 5 O, Al shares faces with 4 Np, edges with 4 Np, and corners with 5 Al (Al–O–Al 178 to 180°). Through its 12 O, Np1 shares faces with 8 Al and 6 Np, and corners with 12 Np. Through its 8 O, Np2 shares faces with 2 Np, edges with 8 Al and 4 Np, and corners with 8 Np.", "In its magnetic order, a distortion strains the crystal by up to 0.4% and shifts atoms by up to 0.02 Å, which is averaged out in the structure that is given. Before that averaging, Np1 has 12 O (4 at 2.62, 4 at 2.65 and 4 at 2.66 Å)."]}, "run_times": {"relaxation_and_ground_state": ["The learned potential PET-OMat, first guess at the structure, which DFT may not use (9 atoms): 8 s on 4 vCPUs (Intel Xeon).", "r²SCAN single point, 13 runs (spin-polarised): from 22 s (9 atoms, 128 k-points, light settings) to 3.0 min (18 atoms, 64 k-points, light settings) on 4 vCPUs (Intel Xeon), summing to 13 min.", "r²SCAN single point (18 atoms, 192 k-points, spin-polarised): 40 s on 16 vCPUs (Intel Xeon).", "r²SCAN relaxation (9 atoms, 192 k-points, spin-polarised, 8 steps): 1.9 min on 4 vCPUs (Intel Xeon).", "r²SCAN relaxation (18 atoms, 54 k-points, spin-polarised, 6 steps): 33 s on 16 vCPUs (AMD EPYC).", "r²SCAN single point with band energies, 3 runs (18 atoms, 192 k-points, spin-polarised): from 28 s (bands at 90 k-points) to 50 s (bands at 47 k-points) on 16 vCPUs, summing to 1.9 min.", "r²SCAN single point with band energies (18 atoms, 32 k-points, bands at 13 k-points, spin-polarised): 83 s on 4 vCPUs (Intel Xeon).", "r²SCAN+SOC single point with band energies, 2 runs (18 atoms, 32 k-points): 2.2 min (bands at 13 k-points) and 3.3 min (with a search for the band edges over many further k-points) on 16 vCPUs.", "Together these used 3.4 vCPU-hours."]}}